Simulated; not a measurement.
{"formula": "Rb2CdNp3O12", "space_group": "C2/c", "property": "band gap", "method": {"name": "HSE06, without phonons or spin–orbit coupling", "program": "dft", "known_error": "We have no test on such magnets, and in our tests on four magnetic dioxides of actinides HSE06 missed the measured gap by 0.3 eV on average."}, "notes": ["The least direct gap is taken within one spin.", "HSE06 with spin–orbit coupling isn't set up here for magnets.", "Spin–orbit coupling, which is left out, splits a partly filled f shell, and may change this gap markedly.", "Coordinates of k are in the reciprocal axes of the conventional cell.", "The remaining notes are on the crystal's structure and ground state.", "A partly filled 5f shell has several states in r²SCAN, and a calculation can end in one that is up to 0.1 eV per atom above the lowest, with another gap and another ranking of the magnetic orders. An order of the 5f electrons can distort a crystal far more here than it really does: in our tests it strained a cubic one by 3.5%.", "The ground state's moments on neptunium are the spins alone, without the orbital moments that spin–orbit coupling brings. The real moments on neptunium, and their order, may be quite different, or they may vanish.", "r²SCAN puts the filled 5f levels of neptunium too high and the empty ones too low, so the real gap may be much wider than r²SCAN's, as it was by 1.5 to 2 eV in our tests of three dioxides.", "The ground state's band edges weren't searched for again with spin–orbit coupling, so its gap with that may be too wide. The ground state's two gaps alone don't show whether spin–orbit coupling has inverted the bands.", "r²SCAN can choose the wrong magnetic order, or give one to a crystal that really has none."], "caution": "The crystal's structure or ground state is in some doubt; see the notes after the results.", "structure": {"cell": {"a": 12.883, "b": 7.971, "c": 13.826, "beta": 110.21}, "sites": [["Rb", "8f", 0.1836, 0.1815, 0.3133], ["Cd", "4c", 0.25, 0.25, 0], ["Np", "4a", 0, 0, 0], ["Np", "4b", 0, 0.5, 0], ["Np", "4e", 0, 0.7573, 0.25], ["O", "8f", 0.0238, 0.0494, 0.658], ["O", "8f", 0.0249, 0.2629, 0.4625], ["O", "8f", 0.0253, 0.4265, 0.6553], ["O", "8f", 0.1512, 0.0391, 0.0347], ["O", "8f", 0.1518, 0.2395, 0.8265], ["O", "8f", 0.152, 0.4585, 0.0377]], "relaxed_in": "r²SCAN", "starting_structure": "a calculated one from the Alexandria database"}, "values": {"band_gap_eV": 2.9, "gap_type": "between opposite spins", "valence_top_at": "Γ", "conduction_bottom_at": "zone-boundary point k = (1, 0, 0)", "least_direct_gap_eV": 2.94, "least_direct_gap_at": "Γ", "band_gap_with_spin_orbit_eV": null}, "ground_state": {"method": "r²SCAN", "program": "dft", "energy_above_hull_meV_per_atom": 55, "band_gap_eV": 0.62, "band_gap_with_spin_orbit_eV": 0.39, "magnetic_order": "ferromagnetic", "kind_of_order_is_decided_in_this_method": false}, "notes_on_the_results": {"notes": ["The valence top is in the minority spin, and the conduction bottom in the other.", "The remaining notes are on the crystal's structure and ground state.", "The crystal's relaxation began in space group R-3m with 18 atoms in the primitive cell, and didn't keep that symmetry.", "The magnetic order is undecided, since the orders that were compared may have ended in different structures or states."]}, "run_times": {"this_property": ["HSE06 single point with band energies, 2 runs (36 atoms, 15 k-points, bands at 6 k-points, spin-polarised): 14 to 15 min each on 32 vCPUs (Intel Xeon).", "PBEsol+U single point, 2 runs (36 atoms, 4 k-points, spin-polarised): 77 to 83 s each on 4 vCPUs (Intel Xeon).", "PBEsol+U search for the lowest filling of the orbitals (36 atoms, 4 k-points, spin-polarised, light settings): 5.1 min on 4 vCPUs (Intel Xeon).", "Together these used 16 vCPU-hours."]}}